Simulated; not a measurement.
{"fragment": "CH3CO", "formula": "C2H3O", "face": "RuAl(100)", "about": "Part of a network of reactions for the thermal atomic layer deposition of RuAl on itself. The slab was cut from the crystal at rev-vdW-DF2's lattice (a = 2.993 Å), and is 8.8 Å thick, with its lowest 57% of atoms held and Al outermost. In rev-vdW-DF2 it had the lowest surface energy of 8 endings of 5 low-index faces that aren't polar, each in its smallest cell, at chemical potentials midway between those of the film's equilibria with its two neighbouring solids. In rev-vdW-DF2's tests of this slab with Cl, CO and an adatom, a finer k-mesh than the energies' moved an energy of adsorption by up to 0.02 eV (0.9%), a wider cell (where the site was the same) by 0.02 eV (0.9%), and more held layers by 0.02 eV (1.2%), where the percentages are of those energies' mean size.", "method": "Plane-wave PAW DFT. rev-vdW-DF2 made the structures and vibrations, from starts that learned potentials proposed, and r²SCAN+rVV10, optB88-vdW and RPBE are single points on those structures. optB88-vdW is close kin to rev-vdW-DF2, so their agreement shows little, and RPBE has no dispersion, so it binds large fragments too weakly. A star marks what is adsorbed. Each fragment is alone in its cell on a clean face, where a film that grows is crowded and rough. Energies are electronic, with no zero-point energy unless they say so. The slab is Al48Ru36, with its lowest 48 atoms held, in a cell of 1.07 nm² by 25 Å, with a dipole correction. Its k-mesh is 2×2 shifted for structures and 3×3 for energies, which are extrapolated from a Gaussian smearing of 0.2 eV. Each energy had a search for lower electronic states. rev-vdW-DF2's also tested for a magnet, and the other methods have spin only where it found one. Free molecules and solids were relaxed in rev-vdW-DF2 too, in cells and meshes of their own, and each method has one cutoff for them and the slab. Atoms count as bonded within 1.22 times the sum of their covalent radii plus 0.1 Å, and hollows of different stacking aren't told apart. Wavenumbers are with the slab held still, so by the reduced mass the stretch of a bond to one of its atoms is too low, by up to about half where that atom is much the lighter.", "search": "The learned potential PET-MAD relaxed 112 starts, which were made by docking it at random sites. It then tried 64 changes to the lowest. Another learned potential relaxed 144 more starts. DFT relaxed 3 of the proposed structures.", "known_errors": ["Against 9 binding energies of H, O and small molecules on Ru, Rh and Ir, derived from measurements, the mean absolute error was 0.33 eV (29% of the mean size) in rev-vdW-DF2, 0.49 (43%) in r²SCAN+rVV10, 0.33 (29%) in optB88-vdW and 0.29 (25%) in RPBE. In rev-vdW-DF2, all of them were too strong. RPBE's error is mostly that of NH₃ and two alkanes, which it binds too weakly or not at all. In rev-vdW-DF2, 7 differences between them of over 0.2 eV (0.61 on average) were 25% off, and 100% had the right sign. So rev-vdW-DF2 missed our pass mark (0.2 eV and 25%, with differences under 50% off and 85% right in sign). Trends between faces are barely tested. No measured case had a halogen, a precursor or a large ligand, or was on Mo or a compound.", "A random 75 early fragments were searched again, about three times as hard and from another seed. In rev-vdW-DF2 that found a state over 0.1 eV lower (3% of a mean formation energy) in 6 of them, by at most 0.8 eV. The larger ones among them had had about 50 to 65 starts on PET-MAD, where later ones have 112."], "formation_energy_eV": {"reaction": "2 CH4(g) + H2O(g) → CH3CO* + 3.5 H2(g)", "rev-vdW-DF2": 1.45, "r²SCAN+rVV10": 1.82, "optB88-vdW": 1.29, "RPBE": 2.1, "range": "0.81 eV, 49% of their mean size (0.53 eV without RPBE)", "signs": "agree"}, "in_rev-vdW-DF2": {"bonded": "C to 1 Al; O to 1 Al", "bonds_to_the_slab_Å": {"C5–Al(s)": [2.07], "O6–Al(s)": [1.94]}, "own_bonds_Å": {"C1–H2": 1.1, "C1–H3": 1.1, "C1–H4": 1.1, "C1–C5": 1.5, "C5–O6": 1.29}, "bader_charge_e": -1.03, "bader_charges_e": {"C1": -0.01, "H2": 0.03, "H3": 0.02, "H4": 0.02, "C5": 0.21, "O6": -1.29}, "work_function_eV": {"clean": 3.36, "with_it": 3.34}, "largest_move_of_a_slab_atom_Å": 0.19, "poses_and_their_eV_above_it_on_the_structures_mesh": [["C to 1 Al; O to 1 Al", 0.0], ["C to 2 Al; O to 2 Al", 0.24]], "structure_Å": "C1 0.00 0.00 3.41; H2 0.42 -1.01 3.56; H3 -1.09 -0.12 3.51; H4 0.38 0.68 4.19; C5 0.32 0.46 2.03; O6 1.04 1.53 1.96; Al(s) -0.19 -0.33 0.19; Al(s) 1.42 2.08 0.14"}, "run_times": ["a search for a fragment's poses with the learned potential PET-MAD (90 atoms): 333 s on 16 vCPUs (AMD EPYC).", "relaxations with a learned potential, and not DFT (90 atoms): 20 s on one shared H100.", "rev-vdW-DF2 relaxation of a slab, 4 runs (84 to 90 atoms): 28 to 177 s each on 16 vCPUs (AMD EPYC).", "rev-vdW-DF2 single point on a slab, with a search for lower electronic states, 3 runs (84 to 90 atoms): 19 to 282 s each on 16 vCPUs (AMD EPYC).", "r²SCAN+rVV10 single point on a slab, with a search for lower electronic states, 2 runs (84 to 90 atoms): 89 to 139 s each on 16 vCPUs (AMD EPYC).", "optB88-vdW single point on a slab, with a search for lower electronic states, 2 runs (84 to 90 atoms): 42 to 62 s each on 16 vCPUs (AMD EPYC).", "RPBE single point on a slab, with a search for lower electronic states, 2 runs (84 to 90 atoms): 21 to 50 s each on 16 vCPUs (AMD EPYC).", "rev-vdW-DF2 force constants of an adsorbate by finite differences in the DFT code (90 atoms): 707 s on 16 vCPUs (AMD EPYC)."]}